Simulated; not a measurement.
{"formula": "Zr5Si3S", "space_group": "P6_3/mcm", "property": "electric field gradients and quadrupole couplings", "method": {"name": "r²SCAN", "program": "dft", "known_error": "In our tests on 74 crystals, 83 quadrupole couplings of various elements lay typically 10% from the measured ones, and within 25% four times in five, though small ones can be far off."}, "notes": ["The gradients are for atoms at rest. Vzz is the tensor's principal value of largest size. A coupling is the size of eQVzz/h, for the isotope's tabulated quadrupole moment Q (Stone, IAEA, INDC(NDS)-0833, 2021). A site's number counts its element's sites in the structure's order."], "caution": "Some of these results are doubtful; see the notes after them.", "values": {"sites": {"Zr1": {"Vzz_1e21_V_per_m2": null}, "Zr2": {"Vzz_1e21_V_per_m2": 5.93, "asymmetry": 0.51, "isotope": "91Zr", "quadrupole_coupling_size_MHz": 25.2, "highest_NQR_line_MHz": 7.24}, "Si": {"Vzz_1e21_V_per_m2": 3.54, "asymmetry": 0.39}, "S": {"Vzz_1e21_V_per_m2": -2.9, "asymmetry": 0.0, "Vzz_axis": "along c", "isotope": "33S", "quadrupole_coupling_size_MHz": 4.87, "highest_NQR_line_MHz": 2.44}}}, "structure": {"cell": {"a": 8.084, "c": 5.807}, "sites": [["Zr", "4d", "1/3", "2/3", 0], ["Zr", "6g", 0.2621, 0, 0.25], ["Si", "6g", 0.6009, 0, 0.25], ["S", "2b", 0, 0, 0]], "relaxed_in": "r²SCAN", "starting_structure": "a guess, made by putting other elements into another crystal's structure, and relaxing or resizing it with learned potentials"}, "ground_state": {"method": "r²SCAN", "program": "dft", "energy_above_hull_meV_per_atom": 32, "magnetic_order": "none"}, "notes_on_the_results": {"notes": ["In 10²¹ V/m², Vzz comes out as +0.45 (asymmetry 0.00) at Zr1. That isn't given as a value, since it changes much with the k-points.", "By Löwdin's projections, S's p orbital along the axis of Vzz holds 1.53 electrons, and the two across it 1.50 each on average. These counts move charge from anions to cations, so they compare only between sites with like neighbours, and to about 0.03 electron. In our tests an imbalance of under 0.2 electron followed the gradient poorly.", "At Zr2 and Si, a coarser mesh of k-points may change the gradient by up to a quarter, or by 0.04 × 10²¹ V/m² where it is small."]}, "run_times": {"this_property": ["r²SCAN single point with electric field gradients (18 atoms, 704 k-points): 12 s on 16 vCPUs (AMD EPYC).", "r²SCAN single point with electric field gradients (18 atoms, 324 k-points): 15 s on 4 vCPUs (AMD EPYC).", "r²SCAN single point (18 atoms, 324 k-points): 39 s on 4 vCPUs (AMD EPYC).", "Together these used 6.8 vCPU-minutes."]}}